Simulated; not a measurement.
{"reaction": "TaCl4(OEt) → TaHCl4 + MeCHO", "what": "β-Hydride elimination from OEt in tetrachloro(ethoxo)tantalum, in the gas", "ligands": {"OEt": "ethoxo"}, "about": "Each species is calculated as one uncharged molecule in vacuum, in its lowest form found, whatever its form in a real solid, liquid or vapour. Molecules are chosen to fill series, and some have never been made.", "series": ["β-Hydride elimination from X in TaCl4X, in the gas", "β-Hydride elimination from OEt in Ta(OEt)Z4, in the gas"], "method": {"program": "The DFT code, in Gaussian basis sets, with all electrons and scalar relativity (X2C).", "structures": "Shapes, conformers and spins were searched with the learned potential OrbMol-v2. The lowest few of each spin were then relaxed in PBE0-D3(BJ), which also gave the harmonic vibrations. That used x2c-TZVPPall on C and H, and the energies' basis on other atoms.", "energies": "Single points on those structures, each with a search for lower electronic states, in x2c-TZVPPall (quadruple zeta from K on) with added diffuse functions, and with no counterpoise correction. Open shells are unrestricted, and so is a singlet where that lowers it. Each species has the spin that is lowest in ωB97M-V, which is the main method. ωB97M(2) is a double hybrid.", "CCSD(T)": "On restricted Hartree–Fock orbitals, in x2c-TZVPPall, plus MP2's change on going to x2c-QZVPPall with added diffuse functions. Hf to Hg instead have cc-pwCVTZ-PP and cc-pwCVQZ-PP, with core potentials. The valence is correlated, with any shells just under it, and the rest is frozen. It isn't extrapolated to a complete basis.", "thermal_terms": "An ideal gas at 1 bar, of rigid rotors with PBE0-D3(BJ)'s unscaled harmonic vibrations. The entropy of modes under about 100 cm⁻¹ is damped by Grimme's formula. Only one conformer counts, so entropies and free energies of floppy molecules are rough. All the methods share these terms, and the spin–orbit shift.", "charges_and_bond_orders": "Intrinsic charges and spin populations come from the DFT code's own form of intrinsic atomic orbitals, and bond orders are Wiberg–Mayer indices in similar orbitals.", "spin_orbit_coupling": "Its shift is that of self-consistent two-component PBE0, in a triple-zeta basis with spin–orbit core potentials on heavy atoms. A light degenerate radical has its first-order lowering instead, and a free F, Cl or Br atom has its hydride's shift plus that lowering (an atom's from the DFT code's built-in PBE atom)."}, "check_against_measurements": "This kind of step is unchecked, as the check had no such case. On 16 measured enthalpies of reductive elimination (of H2, CH4, SiH4 or a halogen, mostly from groups 13 and 14), ωB97M-V is off by a mean of 11 kJ/mol (3.7%), and passes the marks that were set beforehand.", "check_of_the_search": "Of 139 random reactions that were searched again, with 2.5 times the effort and other random starts, 0 of 263 species and 2 of 32 saddles came out over 4 kJ/mol lower. The largest fall in a barrier was 41 kJ/mol (13%). The reaction enthalpies moved by a mean of 0.1 kJ/mol (0.04%). That leaves out 1 whose repeat hadn't ended.", "products_less_reactants": {"enthalpy_at_298_K_kJ_per_mol": {"ωB97M-V": 216.7, "PBE0-D3(BJ)": 221.4, "r²SCAN-D4": 223.5, "ωB97M(2)": 223.0, "CCSD(T)": 225.8}, "agreement": "The 5 values agree on its sign. They span 9 kJ/mol, or 4% of ωB97M-V's.", "its_parts_kJ_per_mol": {"ωB97M-V electronic energy": 235.9, "spin–orbit shift": -0.7, "PBE0-D3(BJ) zero-point energy": -19.2, "heating to 298 K": 0.7}, "PBE0-D3(BJ)_entropy_at_298_K_J_per_mol_K": 167, "ωB97M-V_Gibbs_energy_at_1_bar_kJ_per_mol": {"298 K": 167, "500 K": 131, "700 K": 94}, "D3(BJ)_dispersion's_part_of_PBE0's_value_kJ_per_mol": 12.8}, "barrier": {"path": "One step, in the reactant's spin, in which a hydrogen moves from the ligand's β carbon to the centre, through a four-membered ring. No other mechanism was searched, and one may be faster.", "search": "It's the lowest found in 16 tries with the learned potential OrbMol-v2, refined in PBE0-D3(BJ). It was followed downhill to both sides in PBE0-D3(BJ) too.", "check_against_measurements": "This reaction counts as unchecked, as the check had too few cases like it. A check on 9 measured activation energies (of β-hydride elimination from alkyls of B, Al and Ga, and of the decay of SiH4, Si2H6 and GeH4) missed its marks, as only 5 gave a saddle in PBE0. With ωB97M-V added for such saddles, 9 of the same cases give one, and ωB97M-V is off by a mean of 10 kJ/mol (6.3%), and most on Si2H6, whose saddle lies under its products. Its changes between like molecules are 83% off, and too few are clear for a verdict.", "notes": ["In enthalpy the saddle lies below the separate products, so parting those takes more than this barrier."], "from_the_separate_reactants_to_the_saddle_without_tunnelling": {"enthalpy_at_298_K_kJ_per_mol": {"ωB97M-V": 176.1, "PBE0-D3(BJ)": 184.4, "r²SCAN-D4": 180.9, "ωB97M(2)": 180.0, "CCSD(T)": 186.2}, "agreement": "The 5 values agree on its sign. They span 10 kJ/mol, or 6% of ωB97M-V's.", "its_parts_kJ_per_mol": {"ωB97M-V electronic energy": 191.7, "spin–orbit shift": 0.0, "PBE0-D3(BJ) zero-point energy": -14.5, "heating to 298 K": -1.1}, "PBE0-D3(BJ)_entropy_at_298_K_J_per_mol_K": -8, "ωB97M-V_Gibbs_energy_at_1_bar_kJ_per_mol": {"298 K": 179, "500 K": 179, "700 K": 180}, "D3(BJ)_dispersion's_part_of_PBE0's_value_kJ_per_mol": -2.4}, "saddle_in_PBE0-D3(BJ)": {"imaginary_wavenumber_cm⁻¹": 137, "breaking": [{"bond": "C–H", "length_Å": 2.147, "order": 0.08}, {"bond": "Ta–O", "length_Å": 2.233, "order": 0.34}], "forming": [{"bond": "Ta–H", "length_Å": 1.783, "order": 0.69}], "moving_hydrogen's_intrinsic_charge_e": -0.24, "centre's_intrinsic_charge_e": 1.27, "atoms_Å": "Ta 0.000 0.000 0.000; Cl 0.403 -1.513 -1.691; Cl -1.401 -1.293 1.322; Cl 1.731 -0.201 1.442; Cl 0.870 1.882 -1.022; C -3.049 2.312 -1.282; C -2.589 1.029 -0.722; O -1.788 0.295 -1.304; H -4.121 2.231 -1.493; H -2.945 3.086 -0.517; H -2.499 2.577 -2.180; H -1.016 1.276 0.720; H -3.051 0.681 0.212"}}, "rates": {"method": "Transition-state theory for this one path, with no tunnelling or recrossing. It's capped where the step or its reverse would outrun the collisions of hard spheres 5 Å across. It's the forward rate alone, in the high-pressure limit, so a small molecule at a reactor's pressure can be far slower, and a surface far faster. The rates aren't checked against measurements, and an error of 10 kJ/mol changes one 8-fold at 300 °C. The methods share their entropies, whose error can be tenfold too, and isn't in the spread.", "200 °C": {"log10_of_the_rate_per_s": {"ωB97M-V": -6.8, "PBE0-D3(BJ)": -7.7, "r²SCAN-D4": -7.3, "ωB97M(2)": -7.2, "CCSD(T)": -7.9}, "spread_across_methods_in_powers_of_ten": 1.1, "in_ωB97M-V": {"set_by": "the saddle", "ΔH_kJ_per_mol": 176, "log10_of_the_prefactor_of_exp(−ΔH/RT)_per_s": 12.6}}, "300 °C": {"log10_of_the_rate_per_s": {"ωB97M-V": -3.3, "PBE0-D3(BJ)": -4.0, "r²SCAN-D4": -3.7, "ωB97M(2)": -3.6, "CCSD(T)": -4.2}, "spread_across_methods_in_powers_of_ten": 0.9, "in_ωB97M-V": {"set_by": "the saddle", "ΔH_kJ_per_mol": 176, "log10_of_the_prefactor_of_exp(−ΔH/RT)_per_s": 12.7}}, "400 °C": {"log10_of_the_rate_per_s": {"ωB97M-V": -0.8, "PBE0-D3(BJ)": -1.4, "r²SCAN-D4": -1.2, "ωB97M(2)": -1.1, "CCSD(T)": -1.6}, "spread_across_methods_in_powers_of_ten": 0.8, "in_ωB97M-V": {"set_by": "the saddle", "ΔH_kJ_per_mol": 175, "log10_of_the_prefactor_of_exp(−ΔH/RT)_per_s": 12.8}}}, "species": [{"species": "TaCl4(OEt)", "name": "tetrachloro(ethoxo)tantalum", "formula": "C2H5Cl4OTa", "spin": "singlet", "starts_relaxed": {"by the learned potential": 32, "by DFT, until clearly higher": 4}, "in_PBE0-D3(BJ)": {"bonds_to_the_centre": [{"ligand": "Cl", "count": 2, "distances_Å": {"Ta–Cl": 2.289}, "bond_order": 0.99, "relaxed_force_constant_N_per_m": 234, "ligand's_intrinsic_charge_e": -0.3}, {"ligand": "Cl", "count": 1, "distances_Å": {"Ta–Cl": 2.345}, "bond_order": 0.86, "relaxed_force_constant_N_per_m": 197, "ligand's_intrinsic_charge_e": -0.37}, {"ligand": "Cl", "count": 1, "distances_Å": {"Ta–Cl": 2.325}, "bond_order": 0.91, "relaxed_force_constant_N_per_m": 220, "ligand's_intrinsic_charge_e": -0.34}, {"ligand": "OEt", "count": 1, "distances_Å": {"Ta–O": 1.816}, "bond_order": 1.2, "relaxed_force_constant_N_per_m": 472, "ligand's_intrinsic_charge_e": -0.15}], "angles_degrees": {"Cl–Ta–Cl": [89, 90, 126, 177], "Cl–Ta–O": [89, 93, 117]}, "centre's_charge_e": {"intrinsic": 1.44, "Bader": 2.71}, "dipole_moment_D": 3.72, "highest_filled_level_eV": -8.64, "orbital_gap_eV": 5.45, "zero_point_energy_kJ_per_mol": 198.9, "entropy_at_298_K_J_per_mol_K": 476, "strongest_harmonic_infrared_bands_[cm⁻¹,km/mol]": [[358, 169], [395, 108], [1113, 55], [1138, 405], [1168, 46]], "atoms_Å": "Ta 0.000 0.000 0.000; Cl -0.377 -1.332 -1.822; Cl -1.744 -1.110 1.107; Cl 1.372 -0.492 1.765; Cl 1.778 1.007 -1.108; C -3.113 2.108 -0.786; C -2.184 2.185 0.397; O -0.952 1.543 0.106; H -3.344 1.069 -1.025; H -4.047 2.620 -0.548; H -2.671 2.584 -1.662; H -1.943 3.216 0.660; H -2.607 1.684 1.272"}}, {"species": "TaHCl4", "name": "tetrachlorohydridotantalum", "formula": "HCl4Ta", "spin": "singlet", "starts_relaxed": {"by the learned potential": 16, "by DFT, until clearly higher": 3}, "in_PBE0-D3(BJ)": {"bonds_to_the_centre": [{"ligand": "H", "count": 1, "distances_Å": {"Ta–H": 1.722}, "bond_order": 0.84, "relaxed_force_constant_N_per_m": 228, "ligand's_intrinsic_charge_e": -0.16}, {"ligand": "Cl", "count": 2, "distances_Å": {"Ta–Cl": 2.29}, "bond_order": 1.01, "relaxed_force_constant_N_per_m": 252, "ligand's_intrinsic_charge_e": -0.28}, {"ligand": "Cl", "count": 2, "distances_Å": {"Ta–Cl": 2.26}, "bond_order": 1.07, "relaxed_force_constant_N_per_m": 268, "ligand's_intrinsic_charge_e": -0.25}], "angles_degrees": {"Cl–Ta–Cl": [96, 122, 157], "Cl–Ta–H": [78, 119]}, "centre's_charge_e": {"intrinsic": 1.21, "Bader": 2.47}, "dipole_moment_D": 0.45, "highest_filled_level_eV": -8.66, "orbital_gap_eV": 5.42, "zero_point_energy_kJ_per_mol": 33.9, "entropy_at_298_K_J_per_mol_K": 381, "strongest_harmonic_infrared_bands_[cm⁻¹,km/mol]": [[368, 20], [383, 256], [409, 11], [906, 17], [1986, 88]], "atoms_Å": "Ta 0.000 0.000 0.000; H 0.245 1.136 -1.271; Cl 2.252 -0.191 -0.365; Cl -2.119 0.804 -0.321; Cl -0.493 -2.144 -0.519; Cl 0.180 0.693 2.144"}}, {"species": "MeCHO", "name": "acetaldehyde", "formula": "C2H4O", "smiles": "CC=O", "spin": "singlet"}], "run_times": ["search over shapes, conformers and spins, with the learned potential OrbMol-v2, 3 runs (6 to 13 atoms): 18 to 96 s each on 4 vCPUs (AMD EPYC).", "PBE0-D3(BJ) relaxations and vibrations, in the DFT code (13 atoms): 756 s on 8 vCPUs (AMD EPYC).", "single points in four functionals, with PBE0's charges and bond orders, in the DFT code, 2 runs (13 atoms): 138 to 144 s each on 8 vCPUs (AMD EPYC).", "PBE0-D3(BJ) relaxations and vibrations, in the DFT code, 2 runs (6 to 7 atoms): 23 to 422 s each on 4 vCPUs (AMD EPYC).", "single points in four functionals, with PBE0's charges and bond orders, in the DFT code, 2 runs (6 to 7 atoms): 18 to 115 s each on 4 vCPUs (AMD EPYC).", "PBE0 single points without and with spin–orbit coupling, in the DFT code, 2 runs (13 atoms): 16 to 25 s each on 8 vCPUs (AMD EPYC).", "CCSD(T) in a triple-zeta basis, and MP2 in a quadruple-zeta one, in the DFT code, 3 runs (6 to 13 atoms): 32 to 527 s each on 16 vCPUs (AMD EPYC).", "PBE0 single points without and with spin–orbit coupling, in the DFT code, 2 runs (6 to 7 atoms): 4 to 10 s each on 4 vCPUs (AMD EPYC).", "CCSD(T) in a triple-zeta basis, and MP2 in a quadruple-zeta one, in the DFT code (7 atoms): 10 s on 4 vCPUs (AMD EPYC).", "search for the saddle point, with the learned potential OrbMol-v2 (13 atoms): 226 s on 4 vCPUs (AMD EPYC).", "PBE0-D3(BJ) saddle search and vibrations, in the DFT code (13 atoms): 1,008 s on 8 vCPUs (AMD EPYC)."]}